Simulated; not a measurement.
{"formula": "Rb3MoO3F3", "space_group": "R3", "property": "spin–orbit splittings at the band edges", "method": {"name": "r²SCAN with spin–orbit coupling", "program": "dft", "known_error": "In our tests on 11 semiconductors with no atom heavier than tellurium, r²SCAN's split-off energies were typically 5% under the measured ones (in Carrier and Wei, arXiv:cond-mat/0403409), while its gaps are usually too narrow, and its spin splittings have had only one test against measurement (Sakano et al., arXiv:1205.3005)."}, "notes": ["The bands, and so the gap, were made self-consistent with spin–orbit coupling, with no atom moved.", "Coordinates of k are in the reciprocal axes of the conventional cell.", "The remaining notes are on the crystal's structure and ground state.", "In a wide-gap oxide of Ti, V, Nb, Ta, Mo or W, the gap in r²SCAN is typically 0 to 15% below the measured edge of absorption, by our tests."], "structure": {"cell": {"a": 6.48, "c": 15.653}, "sites": [["Rb", "3a", 0, 0, 0], ["Rb", "3a", 0, 0, 0.2435], ["Rb", "3a", 0, 0, 0.5038], ["Mo", "3a", 0, 0, 0.7535], ["O", "9b", 0.0599, 0.4678, 0.4685], ["F", "9b", 0.1367, 0.7275, 0.3262]], "relaxed_in": "r²SCAN", "starting_structure": "a calculated one from the Alexandria database"}, "values": {"r²SCAN_gap_without_the_coupling_eV": 4.43, "r²SCAN_gap_with_the_coupling_eV": 4.42, "valence_top_at": "Γ", "conduction_bottom_at": "zone-boundary point k = (0, 0, 1.5)", "valence_spin_splitting_meV": 0, "valence_spin_splitting_coefficient_α_eV_Å": "under 0.05", "conduction_spin_splitting_meV": 0, "conduction_spin_splitting_coefficient_α_eV_Å": "under 0.05"}, "ground_state": {"method": "r²SCAN", "program": "dft", "energy_above_hull_meV_per_atom": 0, "magnetic_order": "none"}, "notes_on_the_results": {"notes": ["Without the coupling, the valence edge at Γ has three levels within 151 meV. With it, the second pair of levels there lies 139 meV lower than the first, and the third 163 meV lower. The closest fit to one threefold level has a split-off energy of 33 meV. That doesn't count as a value, since unrelated levels can fit so small an energy by chance.", "Without the coupling, the conduction edge isn't a threefold level that lies clear of the other bands, so it gets no split-off energy.", "Spins at the valence edge: the band's two branches lie within 1 meV of each other. Near Γ they have no splitting that is linear in k, or one with a coefficient under 0.05 eV Å.", "Spins at the conduction edge: the band's two branches lie within 1 meV of each other. Near the zone-boundary point k = (0, 0, 1.5) they have no splitting that is linear in k, or one with a coefficient under 0.05 eV Å. The fit gives about 0.036, which is too small to be resolved here."]}, "run_times": {"this_property": ["r²SCAN+SOC single point with band energies (10 atoms, 4×4×4 k-mesh, with a search for the band edges over many further k-points): 26 s on 16 vCPUs (Intel Xeon)."]}}